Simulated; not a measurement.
{"formula": "TiCu4In", "space_group": "F-43m", "property": "electric field gradients and quadrupole couplings", "method": {"name": "r²SCAN", "program": "dft", "known_error": "In our tests on 74 crystals, none a known magnet or with a U, 83 quadrupole couplings lay typically 10% from the measured ones, but small ones can be far off, and in four salts with nearly degenerate d orbitals Fe's Mössbauer splittings were mostly 1.6 to 3 times too large."}, "notes": ["The gradients are for atoms at rest. Vzz is the tensor's principal value of largest size. A coupling is the size of eQVzz/h, for the isotope's tabulated quadrupole moment Q (Stone, IAEA, INDC(NDS)-0833, 2021).", "Spin–orbit coupling is left out, which can move the gradients at and beside In. In our tests it moved some heavy elements' by next to nothing, and Bi's in Bi₂Se₃ by over half.", "The gradients are those of the magnetic state, whose order, uneven filling of the orbitals or slight distortion can give a site a gradient or an asymmetry that the structure's symmetry forbids. Where it makes a site's atoms differ, the largest is given. An NQR line leaves out the hyperfine field of that order, which would split it.", "The remaining notes are on the crystal's structure and ground state.", "r²SCAN can give a metal moments that are too large, or that the real one lacks, and can choose the wrong order."], "caution": "Some of these results are doubtful; see the notes after them.", "structure": {"cell": {"a": 6.923}, "sites": [["Ti", "4a", 0, 0, 0], ["Cu", "16e", 0.6254, 0.6254, 0.6254], ["In", "4c", 0.25, 0.25, 0.25]], "relaxed_in": "r²SCAN", "starting_structure": "a calculated one from the Alexandria database"}, "values": {"sites": {"Ti": {"Vzz_1e21_V_per_m2": 0.85, "asymmetry": 0.0, "isotope": "49Ti", "quadrupole_coupling_size_MHz": 5.09, "highest_NQR_line_MHz": 1.09}, "Cu": {"Vzz_1e21_V_per_m2": -5.57, "asymmetry": 0.02, "Vzz_axis": "along ⟨111⟩", "isotope": "63Cu", "quadrupole_coupling_size_MHz": 29.7, "highest_NQR_line_MHz": 14.8}, "In": {"Vzz_1e21_V_per_m2": -0.45, "asymmetry": 0.27, "isotope": "115In", "quadrupole_coupling_size_MHz": 8.32, "highest_NQR_line_MHz": 1.38}}}, "ground_state": {"method": "r²SCAN", "program": "dft", "energy_above_hull_meV_per_atom": 20, "magnetic_order": "antiferromagnetic"}, "notes_on_the_results": {"notes": ["Among the atoms of Cu, Vzz lies along 8 different directions.", "By Löwdin's projections, Cu's d orbitals hold 9.75 electrons, and dxy + dx²−y² − (dxz + dyz)/2 − dz² is −0.02, with z along the axis of Vzz. These counts move charge from anions to cations, so they compare only between sites with like neighbours, and to about 0.03 electron. A positive imbalance makes Vzz more positive, but uneven p orbitals, which aren't counted, often outweigh it.", "At Ti and In, a coarser mesh of k-points may change the gradient by up to a quarter, or by 0.04 × 10²¹ V/m² where it is small."]}, "run_times": {"this_property": ["r²SCAN single point with electric field gradients, 2 runs (24 atoms, spin-polarised): 81 s (245 k-points) and 2.0 min (600 k-points) on 16 vCPUs (AMD EPYC).", "r²SCAN single point (24 atoms, 432 k-points, spin-polarised): 2.0 min on 16 vCPUs (AMD EPYC).", "Together these used 86 vCPU-minutes."]}}